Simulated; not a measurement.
{"formula": "Bi3AsTe3", "space_group": "P2_1/m", "property": "surface energy and band edges", "of": {"face": "(1 0 0)", "termination": "half a plane of Te, with Bi at 2.10 Å, half a plane of Te at 2.19 Å and Te at 4.29 Å beneath it as cut"}, "method": {"name": "r²SCAN+rVV10 on a slab", "program": "dft"}, "notes": ["The cut isn't flat, but goes round some atoms.", "The cut breaks 11.3 Bi–Te (3.33 to 3.35 Å) bonds per nm², for the two new faces together.", "The slab is bare and stoichiometric. A learned potential (PET-OMat) chose its cut and starting positions, from which r²SCAN+rVV10 relaxed it.", "The values leave out spin–orbit coupling.", "The remaining notes are on the crystal's structure and ground state.", "Without spin–orbit coupling, the gap in r²SCAN+rVV10 of a compound of Pb, Bi or Po can be far wider than the real one, as it is in PbTe and Bi₂Te₃.", "With spin–orbit coupling a gap in r²SCAN+rVV10 is usually too narrow, so it needn't be nearer the real one than the gap without."], "caution": "Some of these results are doubtful; see the notes after them.", "structure": {"cell": {"a": 8.811, "b": 4.335, "c": 12.25, "beta": 90.6}, "sites": [["Bi", "2e", 0.0887, 0.25, 0.372], ["Bi", "2e", 0.1245, 0.25, 0.8703], ["Bi", "2e", 0.6139, 0.25, 0.3596], ["As", "2e", 0.1251, 0.25, 0.6265], ["Te", "2e", 0.1377, 0.25, 0.1291], ["Te", "2e", 0.6235, 0.25, 0.1186], ["Te", "2e", 0.6249, 0.25, 0.6332]], "relaxed_in": "r²SCAN+rVV10", "starting_structure": "a calculated one from the Alexandria database", "slab": {"atoms": 28, "thickness_A": 17.6, "surface_cell": {"a": 4.34, "b": 12.25, "gamma": 90.0}}}, "values": {"surface_energy_J_per_m2": null, "ionisation_energy_eV": null, "electron_affinity_eV": null}, "ground_state": {"method": "r²SCAN+rVV10", "program": "dft", "energy_above_hull_meV_per_atom": 73, "magnetic_order": "none"}, "notes_on_the_results": {"notes": ["More than 3.5 Å below the face, neighbouring atoms move 0.8 Å against each other as the slab relaxes, so it may no longer be a piece of this crystal. So its figures are unreliable, and none is given as a value.", "The remaining notes are on the crystal's structure and ground state.", "The crystal's strongest bonds, judged by their lengths, formed layers before its relaxation, and now form a three-dimensional network.", "Spin–orbit coupling takes the ground state's density of states at the Fermi level from 0.00 to 0.10 per eV per atom."], "on_the_method": {"known_error": "None applies, since it gives no value."}}, "run_times": {"this_property": ["The learned potential PET-OMat, first guess at the structure, which DFT may not use (14 atoms): 13 s on 4 vCPUs (AMD EPYC).", "The learned potential PET-OMat, screening and relaxations of candidate slabs, 3 runs (at most 128 atoms): from 25 s (1 face) to 6.5 min (15 faces) on 16 vCPUs, summing to 8.0 min.", "r²SCAN+rVV10 relaxation in a fixed cell, 7 runs (cell with vacuum): from 15 s (14 atoms, 18 k-points, 6 steps) to 81 s (28 atoms, 12 k-points, 12 steps) on 16 vCPUs (AMD EPYC), summing to 5.0 min.", "r²SCAN+rVV10 single point, 11 runs: from 9 s (14 atoms, 28 k-points, cell with vacuum) to 44 s (42 atoms, 14 k-points, cell with vacuum) on 16 vCPUs (AMD EPYC), summing to 3.5 min.", "r²SCAN+rVV10 single point, 2 runs (14 atoms, 8 k-points, cell with vacuum): 14 to 17 s each on 4 vCPUs (AMD EPYC).", "r²SCAN+rVV10 single point with band energies, 3 runs (cell with vacuum): from 37 s (28 atoms, 28 k-points, bands at 26 k-points) to 82 s (42 atoms, 14 k-points, bands at 21 k-points) on 16 vCPUs (AMD EPYC), summing to 3.0 min.", "r²SCAN+rVV10 single point with band energies, 2 runs (14 atoms, bands at 1 k-point): 10 s (30 k-points) and 13 s (48 k-points) on 4 vCPUs (AMD EPYC).", "HSE06 single point with band energies, 4 runs (14 atoms, 30 k-points): from 28 s to 68 s (both of those: bands at 9 k-points) on 32 vCPUs, summing to 2.5 min.", "HSE06 single point, 3 runs (8 k-points, cell with vacuum): from 27 s (14 atoms) to 2.9 min (28 atoms) on 16 vCPUs (AMD EPYC), summing to 4.0 min.", "Together these used 7.7 vCPU-hours.", "These runs were for 4 cuts of its faces together."]}}